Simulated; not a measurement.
{"formula": "MnSb2O4", "space_group": "P4_2/mbc", "property": "surface energy and band edges", "of": {"face": "(2 1 0)", "terminations": ["SbO2, with SbO2 at 0.58 Å, O at 1.08 Å, Sb (out of SbO) at 1.21 Å, O at 1.60 Å, Mn2Sb2 at 1.82 Å, O at 2.04 Å, O at 2.26 Å, O (out of SbO) at 2.43 Å, O at 2.55 Å, 2 O (out of SbO2) at 3.07 Å, Sb (out of SbO2) at 3.67 Å and 2 Mn at 3.78 Å beneath it as cut", "2 O (out of SbO2), with Sb (out of SbO2) at 0.60 Å, Sb (out of SbO) at 1.19 Å, O at 2.24 Å, O (out of SbO) at 2.41 Å and 2 Mn at 3.76 Å beneath it as cut"]}, "method": {"name": "r²SCAN+U (U = 1.7 eV on Mn) on a slab, with HSE06 for the band edges that are marked so", "program": "dft", "known_error": "Magnets with a gap are untested, and on ten faces of other crystals ionisation energies were on average 0.8 eV too low in r²SCAN and 0.4 eV off in HSE06, and up to 1.7 and 1.1 too low. No slab in those tests had a U."}, "notes": ["The slab was started in the crystal's magnetic order, and no other was tried at the face.", "The band edges are the crystal's own, and leave out the face's states in the gap, which either side may hold.", "The moments are sizes, for each element's outermost atoms, however deep those lie. Each is within a sphere whose radius is about 0.4 of its atom's shortest bond, so a change in that bond at the face changes the value by that alone.", "The cut isn't flat, but goes round some atoms.", "The cut breaks 6.8 Mn–O (2.23 Å) bonds per nm², for the two new faces together.", "The slab's two sides differ, so its energy and stress are their means, and any pair of numbers is in the order of the terminations.", "With a U, the d or f electrons at a face may have several states, and no other was sought.", "The slab is bare and stoichiometric. A learned potential (PET-OMat) chose its cut and starting positions, from which r²SCAN+U relaxed it, with its middle held. A reconstruction may have been missed.", "The values leave out spin–orbit coupling.", "The remaining notes are on the crystal's structure and ground state.", "In our tests on oxides of divalent Mn or Ni, the gap in r²SCAN with a U was mostly too narrow, by up to 1.8 eV.", "r²SCAN+U can choose the wrong magnetic order, or give one to a crystal that really has none."], "caution": "Some of these results are doubtful; see the notes after them.", "values": {"mean_surface_energy_J_per_m2": 0.39, "ionisation_energy_eV": [5.81, 5.66], "electron_affinity_eV": [3.92, 3.77], "ionisation_energy_hse06_eV": [6.44, 6.28], "electron_affinity_hse06_eV": [3.71, 3.55], "filled_surface_states_above_valence_top_eV": 0.85, "mean_tensile_surface_stress_averaged_over_directions_N_per_m": 0.1, "outer_atoms_move_out_from_slab_middle_A": [{"Sb": 0.3, "O": -0.04}, {"O": 0.01}], "moment_within_spheres_of_topmost_atoms_μB": [{"Mn": 4.1}, {"Mn": 4.1}], "their_moment_within_spheres_in_the_crystal_μB": [{"Mn": 4.21}, {"Mn": 4.21}]}, "structure": {"cell": {"a": 8.763, "c": 6.007}, "sites": [["Mn", "4d", 0, 0.5, 0.25], ["Sb", "8h", 0.1676, 0.18, 0], ["O", "8g", 0.18, 0.68, 0.25], ["O", "8h", 0.1438, 0.3999, 0]], "relaxed_in": "r²SCAN+U (U = 1.7 eV on Mn)", "starting_structure": "a calculated one from the Materials Project", "slab": {"atoms": 140, "thickness_A": 19.6, "surface_cell": {"a": 6.01, "b": 19.6, "gamma": 90.0}}}, "ground_state": {"method": "r²SCAN+U", "program": "dft", "energy_above_hull_meV_per_atom": 0, "magnetic_order": "antiferromagnetic"}, "notes_on_the_results": {"notes": ["The surface stress isn't converged with thickness: a thinner slab gives 0.6 N/m.", "Another cut of this face gives 0.51 J/m²."]}, "run_times": {"this_property": ["The learned potential PET-OMat, first guess at the structure, which DFT may not use (28 atoms): 8 s on 4 vCPUs (Intel Xeon).", "The learned potential PET-OMat, screening and relaxations of candidate slabs, 4 runs: from 68 s (at most 96 atoms, 1 face) to 5.0 min (at most 200 atoms, 5 faces) on 16 vCPUs, summing to 13 min.", "r²SCAN+U relaxation in a fixed cell, 8 runs (spin-polarised, cell with vacuum): from 50 s (56 atoms, 6 k-points, 5 steps) to 18 min (140 atoms, 8 k-points, 11 steps) on 16 vCPUs, summing to 35 min.", "r²SCAN+U single point, 14 runs (spin-polarised): from 26 s (56 atoms, 4 k-points, cell with vacuum) to 7.3 min (140 atoms, 10 k-points, cell with vacuum) on 16 vCPUs (AMD EPYC), summing to 33 min.", "r²SCAN+U single point, 3 runs (spin-polarised): from 22 s (28 atoms, 36 k-points) to 52 s (28 atoms, 32 k-points) on 4 vCPUs, summing to 1.8 min.", "r²SCAN+U single point with band energies, 4 runs (spin-polarised, cell with vacuum): from 2.2 min (84 atoms, 8 k-points, bands at 14 k-points) to 11 min (140 atoms, 10 k-points, bands at 11 k-points) on 16 vCPUs (AMD EPYC), summing to 28 min.", "r²SCAN+U single point with band energies (28 atoms, 16 k-points, bands at 1 k-point, spin-polarised): 16 s on 4 vCPUs (AMD EPYC).", "HSE06 single point (28 atoms, 16 k-points, spin-polarised): 59 s on 16 vCPUs (AMD EPYC).", "HSE06 single point, 4 runs (spin-polarised, cell with vacuum): from 2.1 min (56 atoms, 2 k-points) to 7.8 min (84 atoms, 3 k-points) on 16 vCPUs (AMD EPYC), summing to 17 min.", "Together these used 34 vCPU-hours.", "These runs were for 4 cuts of its faces together."]}}